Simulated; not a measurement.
{"formula": "Tm2Al3Si2", "space_group": "C2/m", "property": "surface energy and work function", "of": {"face": "(0 0 1)", "termination": "half a plane of Al, with Al at 0.85 Å and Tm at 2.07 Å beneath it as cut"}, "method": {"name": "r²SCAN on a slab", "program": "our DFT code", "known_error": "In our r²SCAN tests, work functions were 0.2 eV too low on average and up to 0.7 (37 faces of 16 crystals), and five elements' mean surface energies within 21% of measurement; compounds' are untested."}, "notes": ["The surface stress is rough: in our test on one face of a metal, it went from 0.8 to 1.9 N/m with the mesh and the thickness.", "The cut leaves half of one plane on each side, and a face that ends in a whole plane can have very different values.", "The cut breaks 25.0 Al–Al (2.74 to 3.02 Å), 20.0 Tm–Al (2.99 to 3.19 Å) and 5.0 Al–Si (2.69 Å) bonds per nm², for the two new faces together.", "The slab is bare and stoichiometric. A learned potential (PET-OMat) chose its cut and starting positions, from which r²SCAN relaxed it. A reconstruction may have been missed, and no other thickness was tried.", "The remaining notes are on the crystal's structure and ground state.", "Tm is calculated as trivalent, with its 4f electrons held in the core, so their moment and levels are left out. Its PAW file is pslibrary's, regenerated with an added f projector that was set by agreement with VASP."], "structure": {"cell": {"a": 10, "b": 3.994, "c": 6.53, "beta": 100.5}, "sites": [["Tm", "4i", 0.3807, 0, 0.6774], ["Al", "2a", 0, 0, 0], ["Al", "4i", 0.306, 0, 0.1321], ["Si", "4i", 0.0934, 0, 0.6396]], "relaxed_in": "r²SCAN", "starting_structure": "a measured one from the Crystallography Open Database", "slab": {"atoms": 28, "thickness_A": 12.8, "surface_cell": {"a": 5.38, "b": 7.8, "gamma": 108.1}}}, "values": {"surface_energy_J_per_m2": 1.22, "work_function_eV": 4.39, "tensile_surface_stress_averaged_over_directions_N_per_m": 0.6, "outer_atoms_move_out_from_slab_middle_A": {"Al": -0.06}}, "ground_state": {"method": "r²SCAN", "program": "our DFT code", "energy_above_hull_meV_per_atom": 0, "magnetic_order_without_4f_moments": "none"}, "notes_on_the_results": {"notes": ["Another cut of this face gives 1.31 J/m²."]}, "run_times": {"this_property": ["The learned potential PET-OMat, first guess at the structure, which DFT may not use (7 atoms): 10 s on 4 vCPUs (Intel Xeon).", "The learned potential PET-OMat, screening and relaxations of candidate slabs, 3 runs (at most 112 atoms): from 32 s (1 face) to 1.7 min (15 faces) on 16 vCPUs, summing to 2.8 min.", "Our DFT code, r²SCAN relaxation in a fixed cell, 4 runs (cell with vacuum): from 20 s (14 atoms, 100 k-points, 5 steps) to 52 s (42 atoms, 24 k-points, 6 steps) on 16 vCPUs (AMD EPYC), summing to 2.5 min.", "Our DFT code, r²SCAN single point, 8 runs: from 17 s (7 atoms, 2,156 k-points) to 58 s (35 atoms, 66 k-points, cell with vacuum) on 16 vCPUs (AMD EPYC), summing to 4.4 min.", "Together these used 2.6 vCPU-hours.", "These runs were for 4 cuts of its faces together."]}}